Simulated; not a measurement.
{"formula": "ZrAg2Zn3", "space_group": "P4/mmm", "property": "Bader charges", "method": {"name": "r²SCAN, with Bader's analysis of the density", "program": "our DFT code", "known_error": "In our tests on over 100 crystals, our DFT code's and VASP's mean charges of an element differed by 0.01 e in the median, and by about 0.3 e at most, in perchlorates, where our DFT code's match a calculation with all the electrons."}, "notes": ["Sites are numbered by element in the order of the structure's list, and are given only where an element's atoms differ by 0.05 e or more.", "A Bader charge is not an oxidation state: in a salt it's usually smaller, and in an alloy it also counts how the atoms share the space.", "Our own script averages the atoms' charges, and gives any maximum of the density on a bond between two like atoms of a non-metal or metalloid to those atoms.", "Electrons between the atoms, as in an electride, count as an atom's unless the density has a maximum there."], "structure": {"cell": {"a": 3.075, "c": 10.437}, "sites": [["Zr", "1a", 0, 0, 0], ["Ag", "2g", 0, 0, 0.3415], ["Zn", "1d", 0.5, 0.5, 0.5], ["Zn", "2h", 0.5, 0.5, 0.1851]], "relaxed_in": "r²SCAN", "starting_structure": "a calculated one from the Alexandria database"}, "values": {"mean_charges_e": {"Zr": 1.03, "Ag": -0.32, "Zn": -0.13}, "charges_of_unlike_sites_e": {"Zn1": 0.29, "Zn2": -0.34}, "mean_basin_volumes_Å3": {"Zr": 16.7, "Ag": 18.1, "Zn": 15.3}}, "ground_state": {"method": "r²SCAN", "program": "our DFT code", "energy_above_hull_meV_per_atom": 79, "magnetic_order": "none"}, "run_times": {"this_property": ["Our DFT code, r²SCAN single point with Bader charges (6 atoms, 864 k-points): 18 s on 4 vCPUs (Intel Xeon)."]}}